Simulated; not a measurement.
{"formula": "Sm5Ga3", "space_group": "I4/mcm", "property": "magnetic ground state among collinear orders", "method": {"name": "r²SCAN", "program": "our DFT code", "known_error": "On metals with no moment on V to Ni or in an f shell in our tests, it told rightly whether a magnet has a net moment or is an antiferromagnet in 4 of 7, gave moments to 7 of 18 that have no magnetic order, and made weak magnets' moments several times too large. Its competing phases and elements may have used any of our builds. Put on one zero, their energies agreed within 0.13 meV per atom in nine of ten, but about one magnetic run in fifty ended in another state."}, "notes": ["The moments are spins alone, and a site's is that within a sphere whose radius is about 0.4 of its atom's shortest bond.", "A label such as Sm2 counts that element's sites, in the structure's order.", "The polarisation is averaged over about 0.1 eV.", "Sm is calculated as trivalent, with its 4f electrons held in the core, so their moment and levels are left out. Its PAW file is pslibrary's, regenerated with an added f projector that was set by agreement with VASP."], "caution": "Some of these results are doubtful; see the notes after them.", "structure": {"cell": {"a": 7.767, "c": 14.418}, "sites": [["Sm", "4c", 0, 0, 0], ["Sm", "16l", 0.1732, 0.6732, 0.1479], ["Ga", "4a", 0, 0, 0.25], ["Ga", "8h", 0.3821, 0.8821, 0]], "relaxed_in": "r²SCAN", "starting_structure": "a calculated one from the Materials Project"}, "values": {"magnetic_order_without_4f_moments": "ferromagnetic", "kind_of_order_is_decided_in_this_method": false, "net_moment_without_4f_moments_μB_per_formula_unit": 1.07, "magnetisation_without_4f_moments_T": 0.058, "site_moments_without_4f_moments_μB": {"Sm2": 0.09}, "spin_polarisation_at_fermi_level_percent_without_4f_moments": 5, "list_of_orders": [{"order": "parallel spins", "energy_meV_per_magnetic_atom": 0}, {"order": "no moments", "energy_meV_per_magnetic_atom": 3.8}]}, "ground_state": {"method": "r²SCAN", "program": "our DFT code", "energy_above_hull_meV_per_atom": 12}, "notes_on_the_results": {"notes": ["By their coarse meshes of k-points, the list's energies can be several meV off.", "Its only moments lie outside the 4f shells of Sm. The real crystal's order would be set by the 4f moments, which are left out.", "Another structure of this formula, a measured one (COD 2015028) in space group P4/ncc, lies 10 meV per atom below the crystal.", "The magnetic order is undecided, since the lowest states are too close to rank with confidence. One of them has no moments, and the values are for another. DFT often gives a metal weak moments, outside its 4f shells, that the real one lacks, so this one's may not be real. In the real crystal, ordered 4f spins can induce such weak moments, and set their order.", "No state is clearly lower than this one, of those found from seven collinear starts. The list's distances and energies, per magnetic atom, are from rougher runs with fewer k-points, on the structure relaxed from parallel spins. With the full k-points, and relaxed only where that promised a gain, the best other state lies 3.1 meV per magnetic atom higher. One rougher run, whose opposed spins are slight within the atomic spheres, ended 0.4 meV per magnetic atom above parallel spins, and isn't counted among the other states. The atoms that count as magnetic here are 4/5 of the Sm."]}}